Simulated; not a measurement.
{"formula": "Sr3InSn3", "space_group": "C2/m", "property": "relaxed structure and formation energy", "method": {"name": "r²SCAN", "program": "dft", "known_error": "On alloys and other crystals with few anions or none in our tests, it missed measured formation enthalpies by 0.05 eV per atom and volumes by 1.5% on average. Its competing phases and elements may have used any of our builds. Put on one zero, their energies agreed within 0.13 meV per atom in nine of ten, but about one magnetic run in fifty ended in another state."}, "notes": ["A learned potential took the relaxation's first steps, and DFT finished it. No distortion of lower symmetry was looked for, except any that an order of spins or orbitals brings, so the crystal may be unstable against one.", "The values with spin–orbit coupling rest on a further run, with no atom moved. All the others leave it out.", "The hull is built from a list of measured and predicted phases of these elements, in the same method. Most of those were relaxed by a learned potential and then loosely by DFT, which in a few left the potential's cell as it was.", "The states at the Fermi level are averaged over about 0.1 eV.", "A label such as Sr1 counts that element's sites, in the structure's order.", "The formation energy is relative to fcc Sr (ferromagnetic in r²SCAN, unlike the real metal; the moments lower that metal by about 8 meV per Sr atom), tetragonal In and grey Sn.", "Our list of phases has no other structure of this formula, so none was compared.", "r²SCAN puts grey tin, the reference for Sn, about 0.1 eV per atom too far below white tin, the metal (against the real difference in Mehl et al., arXiv:2010.07168). So a metal's formation energy can be about 0.1 eV too high for each Sn atom, as our fit to measured intermetallics also finds, with a wide scatter. That changes its energy above the hull only where elemental Sn is a competing phase."], "values": {"formation_energy_eV_per_atom": -0.695, "energy_above_hull_meV_per_atom": 30, "cohesive_energy_eV_per_atom": 3.2, "band_gap_eV": 0.0, "states_at_fermi_level_per_eV_per_atom": 0.29, "unenhanced_sommerfeld_coefficient_mJ_per_K2_per_mol_of_atoms": 0.67, "density_g_per_cm3": 5.27, "volume_Å3_per_atom": 33.06, "magnetic_order": "none", "formation_energy_with_spin_orbit_eV_per_atom": -0.698, "band_gap_with_spin_orbit_eV": 0.0, "states_at_fermi_level_with_spin_orbit_per_eV_per_atom": 0.29, "dimensions_of_bonding": 3, "is_polar": false, "nearest_neighbours_Å": {"Sn–Sn": 2.96, "In–Sn": 2.97, "Sr–Sn": 3.34, "Sr–In": 3.48}, "neighbours": {"Sr1": "4 In (2 at 3.48, 1 at 3.76 and 1 at 4.03 Å), 7 Sn at 3.48 to 3.97 Å and 2 Sr at 3.95 and 4.08 Å", "Sr2": "7 Sn at 3.44 to 3.63 Å and 8 Sr at 4.02 to 4.55 Å", "Sr3": "6 Sn at 3.34 to 3.65 Å, 2 In at 3.67 Å and 2 Sr at 4.02 and 4.08 Å", "In": "4 Sn (1 at 2.97 and 3 at 3.01 Å) and 6 Sr at 3.48 to 4.03 Å", "Sn1": "3 In (1 at 2.97 and 2 at 3.01 Å), 6 Sr at 3.34 to 3.97 Å and 1 Sn at 3.40 Å", "Sn2": "2 Sn at 2.96 and 2.97 Å (99° apart) and 7 Sr at 3.44 to 3.63 Å", "Sn3": "1 Sn at 2.97 Å, 1 In at 3.01 Å (Sn–Sn–In 105°) and 7 Sr at 3.44 to 3.65 Å"}, "lowest_mixture_of_other_formulas": [{"formula": "SrSn", "space_group": "Cmcm", "share_of_atoms": 0.571, "formation_energy_eV_per_atom": -0.795, "structure_is_from": "the Materials Project"}, {"formula": "SrInSn", "space_group": "P6_3/mmc", "share_of_atoms": 0.429, "formation_energy_eV_per_atom": -0.633, "structure_is_by_analogy": true}], "energy_above_that_mixture_meV_per_atom": 30}, "structure": {"cell": {"a": 12.302, "b": 5.022, "c": 15.806, "beta": 108.54}, "sites": [["Sr", "4i", 0.017, 0, 0.3798], ["Sr", "4i", 0.1052, 0, 0.9241], ["Sr", "4i", 0.2269, 0, 0.2255], ["In", "4i", 0.2833, 0, 0.6081], ["Sn", "4i", 0.3562, 0, 0.4461], ["Sn", "4i", 0.392, 0, 0.9243], ["Sn", "4i", 0.4883, 0, 0.774]], "relaxed_in": "r²SCAN", "before_relaxation": {"source": "a calculated one from the Alexandria database", "space_group": "C2/m", "cell": {"a": 12.355, "b": 5.041, "c": 15.822, "beta": 108.51}, "sites": [["Sr", "4i", 0.0165, 0, 0.3782], ["Sr", "4i", 0.1064, 0, 0.9244], ["Sr", "4i", 0.2278, 0, 0.2253], ["In", "4i", 0.2816, 0, 0.6092], ["Sn", "4i", 0.3611, 0, 0.4481], ["Sn", "4i", 0.3909, 0, 0.9246], ["Sn", "4i", 0.49, 0, 0.775]]}}, "notes_on_the_results": {"notes": ["No moments survive from a start with parallel spins.", "It has no gap, as the valence and conduction bands overlap, by at least 0.31 eV.", "With spin–orbit coupling it has no gap, as the valence and conduction bands overlap by at least 0.31 eV. Without it there is none, as they overlap by at least 0.31 eV. The two overlaps come from different k-points, so a change in them needn't all be the coupling's."]}, "run_times": {"relaxation_and_ground_state": ["The learned potential PET-MAD, first guess at the structure, which DFT may not use (14 atoms): 12 s on 4 vCPUs (AMD EPYC).", "r²SCAN single point (14 atoms, 25 k-points, spin-polarised): 27 s on 4 vCPUs (AMD EPYC).", "r²SCAN single point, 3 runs (14 atoms): from 9 s (98 k-points, light settings) to 17 s (225 k-points) on 16 vCPUs (AMD EPYC), summing to 41 s.", "r²SCAN relaxation (14 atoms, 108 k-points, 6 steps): 18 s on 16 vCPUs (AMD EPYC).", "r²SCAN single point with band energies, 3 runs (14 atoms, 120 k-points): from 12 s (bands at 10 k-points) to 25 s (bands at 144 k-points) on 16 vCPUs (AMD EPYC), summing to 52 s.", "r²SCAN single point with density of states (14 atoms, 54 k-points, 432-point k-mesh for the density of states): 20 s on 16 vCPUs (AMD EPYC).", "r²SCAN+SOC single point with density of states (14 atoms, 54 k-points, 432-point k-mesh for the density of states): 80 s on 16 vCPUs (AMD EPYC).", "r²SCAN+SOC single point with band energies (14 atoms, 54 k-points, bands at 12 k-points): 31 s on 16 vCPUs (AMD EPYC).", "Together these used 67 vCPU-minutes."]}}